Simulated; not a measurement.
{"formula": "IrSb3", "space_group": "Im-3", "property": "effective masses", "method": {"name": "r²SCAN without spin–orbit coupling or phonons, as the bare bands' conductivity masses, averaged over each edge's carriers at 300 K", "program": "The DFT code and BoltzTraP2 26.3.1"}, "notes": ["The distance to the next band is the least at one k-point, among the states within 0.1 eV of the edge.", "A density-of-states mass gives the effective density of states at 300 K, and can lie under the conductivity mass where a band isn't parabolic."], "caution": "Some of these results are doubtful; see the notes after them.", "values": {"electron_mass_mₑ": 0.16, "electron_density_of_states_mass_mₑ": 0.43, "effective_density_of_conduction_states_at_300_K_per_cm3": 7e+18, "conduction_bottom_at": "Γ", "distance_to_the_next_conduction_band_eV": 0.0, "hole_mass_mₑ": 0.068, "hole_density_of_states_mass_mₑ": 0.058, "effective_density_of_valence_states_at_300_K_per_cm3": 3.5e+17, "valence_top_at": "Γ", "distance_to_the_next_valence_band_eV": 1.09}, "measured": ["Measured: electron mass 1.51 m_e.", "Measured: hole mass 0.17 m_e (polycrystal, density-of-states mass from transport data)."], "structure": {"cell": {"a": 9.327}, "sites": [["Ir", "8c", 0.25, 0.25, 0.25], ["Sb", "24g", 0, 0.1534, 0.3397]], "relaxed_in": "r²SCAN", "starting_structure": "a measured one from the Crystallography Open Database"}, "ground_state": {"method": "r²SCAN", "program": "dft", "energy_above_hull_meV_per_atom": 0, "magnetic_order": "none"}, "notes_on_the_results": {"notes": ["Three bands meet at the conduction bottom.", "The gap of these bands, 0.36 eV, is well under HSE06's with spin–orbit coupling, 0.69, so a light band's mass is probably too light.", "The remaining notes are on the crystal's structure and ground state.", "In r²SCAN, a gap as narrow as this crystal's is often half the real one, or less."], "on_the_method": {"known_error": "These bands' gap is far from HSE06's, which our tests don't cover, and a light band's mass can then be off by a factor of two or more."}}, "run_times": {"this_property": ["r²SCAN single point with band energies, 2 runs (16 atoms, 4×4×4 k-mesh): 12 s (bands at 1 k-point) and 14 s (bands at 11 k-points) on 4 vCPUs (AMD EPYC).", "r²SCAN single point with band energies, 5 runs (16 atoms, 4×4×4 k-mesh): from 18 s (bands at 73 k-points) to 36 s (bands at 320 k-points) on 16 vCPUs (AMD EPYC), summing to 2.2 min.", "BoltzTraP2, band interpolation and Boltzmann transport (16 atoms, 4 bands, 325 irreducible k-points): 4 s on 4 vCPUs (AMD EPYC).", "Together these used 37 vCPU-minutes."]}}